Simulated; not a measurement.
{"formula": "BPO4", "space_group": "P3_121", "property": "lattice thermal conductivity", "of": {"temperature_K": 300}, "method": {"name": "the phonons' Boltzmann equation with three-phonon, four-phonon and isotope scattering, and wave-like tunnelling between branches, on forces from r²SCAN", "program": "The DFT code, phono3py 4.13 and FourPhonon 1.3, with our own scripts for the force constants", "known_error": "In our test of r²SCAN near 300 K on 44 crystals that are bonded in three dimensions, it lay typically 13% above single crystals' measured values and 50% above polycrystals', and one in ten was off by a factor of 2."}, "notes": ["The crystal is taken as perfectly ordered, and any mixing of its elements on one kind of site, as in a solid solution, would usually lower the conductivity, and greatly if their masses differ widely.", "The conductivity is a mean over directions, for the perfect lattice as it is at 0 K, whether or not that survives to this temperature.", "The force constants were fitted to the forces in 78 randomly displaced supercells, with Born charges found by perturbation theory with r²SCAN.", "The strongest bonds set the cubic forces' share, which says little of a loosely held atom.", "The carriers' medians are weighted by the heat that each mode carries, and that of the free path needn't be the product of the other two. These medians follow whichever modes still carry the heat, so more scattering can raise them.", "The carriers' speed along a direction is only its part that way, and the figures that name no direction are of the mean.", "Branches are counted from the lowest at each wavevector.", "The phonons' mesh has 405 wavevectors, and a listed mode's share of the heat is that of all its equivalent wavevectors together. The modes nearest Γ also stand for the longer waves that the mesh misses, so their shares, and those of the lowest frequencies, depend on the mesh.", "Tunnelling between branches is in the conductivity, and is left out of the shares of the heat and of the medians.", "The grains' walls are taken to scatter every phonon. The values by axis within one grain have the bulk crystal's tunnelling.", "An element's sites are numbered in the order in which the structure lists them.", "Wavevectors q are in the reciprocal axes of the conventional cell.", "The remaining notes are on the crystal's structure and ground state.", "A real form can lie above another if it is made at high pressure or temperature. DFT can also misrank two forms, as r²SCAN puts rutile above anatase, and hcp Co above bcc.", "The gap in r²SCAN is typically 20 to 30% too narrow, by our tests."], "caution": "The crystal's structure or ground state is in some doubt; see the notes after the results.", "values": {"conductivity_W_per_m_K": 14, "conductivity_by_axis_W_per_m_K": {"a": 10, "b": 10, "c": 22}, "isotopically_pure_conductivity_W_per_m_K": 14, "conductivity_in_100_nm_grains_W_per_m_K": 9.4, "conductivity_by_axis_within_one_100_nm_grain_W_per_m_K": {"a": 7.2, "b": 7.2, "c": 14}, "frequency_below_which_heat_is_carried_in_100_nm_grains_cm-1": {"50%": 143, "90%": 356}, "percent_of_heat_by_the_lowest_three_branches_in_100_nm_grains": 40, "lattice_thermal_diffusivity_mm2_per_s": 6.3, "isochoric_heat_capacity_MJ_per_m3_K": 2.28, "heat_carriers": {"median_free_path_nm": 33, "median_speed_km_per_s": 4.5, "median_lifetime_ps": 7.3, "percent_of_heat_capacity_that_carries_half_the_heat": 1.3}, "heat_carriers_along_the_best_direction": {"median_speed_km_per_s": 4.1, "median_lifetime_ps": 8.3, "percent_of_heat_capacity_that_carries_half_the_heat": 0.73}, "heat_carriers_along_the_worst_direction": {"median_speed_km_per_s": 3.2, "median_lifetime_ps": 5.8, "percent_of_heat_capacity_that_carries_half_the_heat": 0.87}, "frequency_below_which_heat_is_carried_cm-1": {"50%": 112, "90%": 302}, "percent_of_heat_by_frequency_cm-1": {"0 to 50": 9, "50 to 100": 34, "100 to 150": 24, "150 to 200": 12, "200 to 250": 8, "250 to 300": 3, "300 to 350": 3, "350 to 400": 2, "over 400": 5}, "percent_of_heat_by_branch": {"1": 12, "2": 26, "3": 18, "4": 11, "5": 5, "6": 3, "7 to 54": 24}, "modes_that_carry_the_most_heat": [{"branch": 3, "at": "q = (0, 0, 1/5)", "equivalent_wavevectors": 2, "frequency_cm-1": 60, "speed_km_per_s": 8.7, "lifetime_ps": 62, "percent_of_heat": 5.5}, {"branch": 2, "at": "q = (1/9, 0, 0)", "equivalent_wavevectors": 6, "frequency_cm-1": 58, "speed_km_per_s": 6.4, "lifetime_ps": 25, "percent_of_heat": 5.2}, {"branch": 2, "at": "q = (0, 0, 1/5)", "equivalent_wavevectors": 2, "frequency_cm-1": 43, "speed_km_per_s": 6.8, "lifetime_ps": 80, "percent_of_heat": 4.4}, {"branch": 3, "at": "q = (1/9, 0, 0)", "equivalent_wavevectors": 6, "frequency_cm-1": 70, "speed_km_per_s": 7.2, "lifetime_ps": 16, "percent_of_heat": 4.3}, {"branch": 2, "at": "q = (0, 1/9, 1/5)", "equivalent_wavevectors": 6, "frequency_cm-1": 64, "speed_km_per_s": 5.4, "lifetime_ps": 32, "percent_of_heat": 3.8}, {"branch": 2, "at": "q = (1/9, 0, 1/5)", "equivalent_wavevectors": 6, "frequency_cm-1": 62, "speed_km_per_s": 5.6, "lifetime_ps": 23, "percent_of_heat": 2.9}, {"branch": 1, "at": "q = (1/9, 0, 0)", "equivalent_wavevectors": 6, "frequency_cm-1": 44, "speed_km_per_s": 4.5, "lifetime_ps": 22, "percent_of_heat": 2.4}, {"branch": 2, "at": "q = (1/9, 1/9, 0)", "equivalent_wavevectors": 6, "frequency_cm-1": 102, "speed_km_per_s": 5.9, "lifetime_ps": 18, "percent_of_heat": 2.2}], "heat_capacity_weighted_anharmonic_linewidth_percent_of_frequency": 1.1, "cubic_forces_at_classical_thermal_displacements_percent_of_harmonic": 12, "four_phonon_percent_of_heat_carrying_phonons_scattering": 13, "tunnelling_percent_of_conductivity": 4}, "structure": {"cell": {"a": 4.477, "c": 9.943}, "sites": [["B", "3a", 0.4661, 0, "1/3"], ["P", "3b", 0.4654, 0, "5/6"], ["O", "6c", 0.1232, 0.7183, 0.7764], ["O", "6c", 0.1358, 0.7293, 0.2812]], "relaxed_in": "r²SCAN", "starting_structure": "a measured one from the Crystallography Open Database"}, "ground_state": {"method": "r²SCAN", "program": "dft", "energy_above_hull_meV_per_atom": 27, "magnetic_order": "none"}, "notes_on_the_results": {"notes": ["The conductivity would be 17% higher without four-phonon scattering, and 1% lower in the relaxation-time approximation.", "Our own correction for the longest sound waves, which phono3py's mesh samples poorly, gives 13% of the conductivity.", "Tunnelling isn't calculated again for the mean values without four-phonon scattering, with one isotope of each element and in grains, but is held at 0.53 W/(m K).", "By the fitted force constants, the lowest optical mode at Γ is 93 cm⁻¹, moving the atoms mostly perpendicular to c, with 78% of its kinetic energy on O (40% on O2 and 38% on O1) and 16% on P; and the lowest mode of the waves that double the cell, at A, is 79 cm⁻¹, moving the atoms mostly perpendicular to c, with 67% of its kinetic energy on O (34% on O2 and 33% on O1) and 24% on P.", "A separate calculation of its harmonic spectrum, by frozen waves, found no imaginary mode at its own wavevectors.", "The remaining notes are on the crystal's structure and ground state.", "The crystal lies 27 meV per atom above another structure of this formula, a measured one (COD 1010299) in space group I-4."]}, "run_times": {"this_property": ["Drawing of randomly displaced supercells: 2 s on 4 vCPUs (AMD EPYC).", "r²SCAN single point, 66 runs: from 5 s (72 atoms, 6 k-points) to 16 s (90 atoms, 6 k-points) on 16 vCPUs (AMD EPYC), summing to 11 min.", "r²SCAN single point, 16 runs (54 atoms): from 12 s (6 k-points) to 19 s (2×2×2 k-mesh) on 4 vCPUs (AMD EPYC), summing to 3.8 min.", "r²SCAN DFPT permittivity and Born charges with their ground state (18 atoms, 75 k-points, further k-points of its own for the field's response): 8 s on 16 vCPUs (AMD EPYC).", "phono3py and FourPhonon, phonon Boltzmann transport with three-phonon scattering and randomly sampled four-phonon processes, after a fit of force constants to given forces (18 atoms, 405 three-phonon q-points): 3.4 min on 16 vCPUs (Intel Xeon).", "Together these used 4.0 vCPU-hours."]}}